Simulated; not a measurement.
{"formula": "Mg4SnSe6", "space_group": "Cc", "property": "point defect", "of": {"defect": "interstitial H"}, "method": {"name": "r²SCAN+rVV10 supercell at one k-point, searched from several starting structures in PBEsol, corrected for its size, and set against HSE06's band edges", "program": "VASP 6.6.1, with our DFT code for the band edges and the permittivity, and pydefect 0.10.1 for the correction", "known_error": "Hydrogen's levels were 0.07 eV from measured ones on average in eight semiconductors; formation energies were 0.5 eV off for Schottky and Frenkel pairs, nearly all in halides, and a like calculation of neutral oxygen vacancies was 0.8 eV off."}, "notes": ["Charges from +1 to −1 were calculated, in a supercell of 66 atoms whose images lie 12.8 Å apart. There, at one mean-value k-point, away from Γ, VASP relaxed eleven defect structures with PBEsol, and then, with r²SCAN+rVV10, the best at each charge that the defect held. A relaxation stops, often at its first step in the second functional, once it is predicted to gain under 4 meV more in the first or 8 meV in the second, and that gain is counted. One that runs out of steps may have up to 50 meV left. The size correction (after Kumagai and Oba) uses a static permittivity of 9.3 to 11.1 by axis.", "Only its likeliest places were calculated, so a lower one may have been missed. Only the nearest neighbours are listed, so longer bonds may be left out. HSE06 often makes so wide a gap too narrow, by a few tenths of an eV or, in the widest, by over 2 eV, so levels may lie further from one edge or both than is given, and one just inside the true gap may be missed. The edges' error also passes into the formation energies of charged states, and of those with a shallow or localised carrier.", "The remaining notes are on the crystal's structure and ground state.", "The gap in r²SCAN+rVV10 is typically 20 to 30% too narrow, by our tests."], "caution": "Some of these results are doubtful; see the notes after them.", "structure": {"cell": {"a": 12.886, "b": 7.339, "c": 13.01, "beta": 108.16}, "sites": [["Mg", "4a", 0, 0.1007, 0], ["Mg", "4a", 0.1253, 0.1031, 0.7897], ["Mg", "4a", 0.152, 0.3814, 0.4848], ["Mg", "4a", 0.3499, 0.1494, 0.1223], ["Sn", "4a", 0.4153, 0.2772, 0.7435], ["Se", "4a", 0.0331, 0.2228, 0.5891], ["Se", "4a", 0.1172, 0.2661, 0.2883], ["Se", "4a", 0.1707, 0.266, 0.9825], ["Se", "4a", 0.3288, 0.0164, 0.8035], ["Se", "4a", 0.345, 0.2156, 0.5418], ["Se", "4a", 0.3928, 0.4018, 0.2919]], "relaxed_in": "r²SCAN+rVV10", "starting_structure": "a calculated one from the Alexandria database"}, "values": {"host_band_gap_eV": 2.68, "stable_charges": [1, -1], "transition_levels": [{"charges": "+1/-1", "above_valence_band_eV": 1.79, "below_conduction_band_eV": 0.89}], "formation_energy_with_fermi_level_at_valence_band_top_eV": {"+1": -0.06, "-1": 3.52}, "formation_energy_with_fermi_level_in_mid_gap_eV": 1.28, "growth_for_these_energies": {"favours_the_defect": "most", "chemical_potentials_from_elements_at_0_K_eV": {"H": -0.71}, "in_equilibrium_with": ["H₂ gas at 1000 K and 1 bar"]}}, "ground_state": {"method": "r²SCAN+rVV10", "program": "our DFT code", "energy_above_hull_meV_per_atom": 100, "magnetic_order": "none"}, "notes_on_the_results": {"notes": ["Aligned by the mean electrostatic potential, HSE06's valence-band top lies 0.32 eV below r²SCAN+rVV10's, and its conduction-band bottom 0.15 eV above r²SCAN+rVV10's, whose gap is 2.22 eV with the supercell's settings. These values leave out spin–orbit coupling, which narrows the ground state's gap by 0.07 eV. Unless it is said below, a deep level stays put while those edges move, so its depth changes by that edge's shift.", "The level (+1/−1) takes more than one electron at once (negative U), and there the charge 0 lies 0.17 eV higher with its electron self-trapped (and its self-interaction taken out).", "At a charge of +1, it has 1 Se at 1.49 Å. At a charge of −1, it has 1 Sn at 1.81 Å and 1 Mg at 1.99 Å.", "The following capture's numbers are only for information, and aren't settled, since one of its two states is never stable. At a charge of 0 the defect can capture a hole from the valence-band top, which frees 1.95 eV. The atoms then move, by 10.0 amu^½ Å in mass-weighted distance, and give 1.03 eV to phonons, so the emission peaks at 0.93 eV. Of that relaxation, 0.14 eV is the correction for the cell's size, mostly for the ions' polarisation beyond it. The motion and its forces are only those within the cell. By the forces that set off that motion, the phonons' mean energy is 17 meV, and so the Huang–Rhys factor is 61. That makes the band 0.31 eV wide at half its height in the cold, and 0.55 eV at 300 K. The two states' parabolas cross 0.21 eV up, which is the classical barrier to capture without light. Any error in HSE06's gap passes into these energies. This capture is at the level (+1/0), 1.95 eV above the valence-band top and 0.73 eV below the conduction-band bottom. That isn't among the levels above, since the state at a charge of 0 misses being stable by 0.17 eV where it comes nearest. In that state the electron traps itself. 29% of its orbital is on one Sn, with 46% in all on two Se nearby. The Sn's 4 bonds to Se, of 2.46 to 2.60 Å, lengthen by between 0.10 and 0.18 Å. The Sn moves 0.44 Å relative to those neighbours.", "With the Fermi level at the valence-band top, the formation energy is 1.90 eV at a charge of 0. By these runs that charge is never stable.", "H₂ is taken as no richer than at 1000 K and 1 bar, and all else is at 0 K. With the Fermi level less than 0.06 eV above the valence-band top its energy is below zero, so it would form until it had pushed the Fermi level back."]}, "run_times": {"this_property": ["Our DFT code, r²SCAN single point (22 atoms, 18 k-points): 14 s on 4 vCPUs (AMD EPYC).", "Our DFT code, r²SCAN single point (22 atoms, 64 k-points): 22 s on 16 vCPUs (Intel Xeon).", "Our DFT code, r²SCAN single point with band energies, 4 runs (22 atoms): from 17 s (32 k-points, bands at 4 k-points) to 44 s (18 k-points, bands at 61 k-points) on 16 vCPUs (Intel Xeon), summing to 1.9 min.", "Our DFT code, HSE06 single point with band energies (22 atoms, 18 k-points, bands at 1 k-point): 2.5 min on 32 vCPUs (Intel Xeon).", "Our DFT code, r²SCAN DFPT Γ-point phonons, permittivity and Born charges with their ground state (22 atoms, 30 k-points, further k-points of its own for the field's response): 5.4 min on 16 vCPUs (Intel Xeon).", "pydefect, finite-size charge corrections, 15 runs: 2 to 3 s each on 4 vCPUs (Intel Xeon), summing to 37 s.", "Its runs, timed or not, include those on the perfect crystal, and any on an element, but not those behind its hull of competing phases."]}}